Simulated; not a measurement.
{"formula": "Ba3AgSi2O8", "space_group": "C2/m", "property": "magnetic ordering temperature, exchange couplings and magnons", "method": {"name": "r²SCAN fit to collinear orders' energies, with a classical Monte Carlo", "program": "The DFT code and UppASD 6.0.2", "known_error": "Our tests had too few crystals with such spins to give its error."}, "notes": ["These values belong to the calculated collinear order, which may well not be the real one, and another order would have others.", "The couplings are from the energies of collinear orders, with the relaxed crystal held. 13 runs were made, in cells of up to 56 atoms. The k-meshes have 24 to 48 points.", "The Curie–Weiss temperature is much rougher than an ordering temperature, and can have the wrong sign where couplings compete.", "A coupling's neighbours are the number of such pairs that an atom of its first site has, on average.", "With the same couplings, quantum spins S would have mean-field and Curie–Weiss temperatures (S + 1)/S times as large as these classical ones.", "The remaining notes are on the crystal's structure and ground state.", "r²SCAN can choose the wrong magnetic order, or give one to a crystal that really has none."], "caution": "Some of these results are doubtful; see the notes after them.", "values": {"neel_temperature_K": null, "mean_field_temperature_K": null, "curie_weiss_temperature_K": -39, "model_keeps_the_order": null, "magnon_bandwidth_meV": null, "mean_spins_with_what_they_induce_μB": {"Ag": 1.0}, "chief_couplings": [{"pair": "Ag–Ag", "distance_Å": 5.69, "neighbours": 4, "spins": "opposed", "J_meV": -1.87}, {"pair": "Ag–Ag", "distance_Å": 5.83, "neighbours": 2, "spins": "parallel", "J_meV": -1.33}]}, "structure": {"cell": {"a": 9.765, "b": 5.83, "c": 7.423, "beta": 93.25}, "sites": [["Ag", "2a", 0, 0, 0], ["Ba", "2c", 0, 0, 0.5], ["Ba", "4i", 0.3389, 0, 0.8323], ["Si", "4i", 0.3257, 0, 0.2794], ["O", "4i", 0.162, 0, 0.205], ["O", "4i", 0.3289, 0, 0.4956], ["O", "8j", 0.1015, 0.2727, 0.803]], "relaxed_in": "r²SCAN", "starting_structure": "a calculated one from the Alexandria database"}, "ground_state": {"method": "r²SCAN", "program": "dft", "energy_above_hull_meV_per_atom": 65, "magnetic_order": "antiferromagnetic"}, "notes_on_the_results": {"notes": ["They are fitted to E = −Σ J e·e over pairs of unit vectors, so a positive J favours parallel spins. There are 4 couplings, out to 9.1 Å, which take in those of longer bonds. Of the couplings, 2 are too small to tell from none, and taken as none. The fit misses the energies by 0.17 meV per spin, where those energies span 7.7 meV per spin. So large a misfit could hide weak couplings that matter, so the results are rough. Divalent silver is like divalent copper, for which KCuF₃ came out over four times too warm, and it has hardly been tested here.", "All of one atom's couplings add up to: Ag +4.83 meV. In such a sum each counts as positive where it favours this order. In the model, parallel spins lie 7.5 meV per spin above this order, with the structure held.", "Cooled in UppASD, the model ends in a spiral or canted state, 0.23 meV per spin below this order. That gain is 8.8% of the cooled state's energy. In that state the Ag–Ag pairs at 5.69 Å that are opposed in this order have a mean cosine of −0.71, and the Ag–Ag pairs at 5.83 Å that are parallel in this order have a mean cosine of 0.00. The gain is under twice what the fit misses its own energies by, so it doesn't show which state is really lower.", "In a classical Monte Carlo (UppASD) the cooled state orders at 5.6 K, against 20 K in mean field. Since that state isn't the collinear order that was calculated, neither of its temperatures is given as a value. In one direction its order has next to no stiffness, since its layers or chains are hardly coupled or since couplings cancel, and a lone layer or chain of such spins never quite orders. So the Monte Carlo's figure is only an estimate: the temperature at which the order spreads across the finite sample that was simulated, or across one of its layers. Whether and where the real crystal orders would depend on its anisotropy and on quantum fluctuations, which are left out.", "The remaining notes are on the crystal's structure and ground state.", "The crystal's relaxation began in space group P-3m1 with 14 atoms in the primitive cell, and didn't keep that symmetry.", "Without a U, the gap in r²SCAN of a compound with moments on an open d shell can be several times too narrow."]}, "run_times": {"this_property": ["r²SCAN single point, 13 runs (spin-polarised): from 13 s (28 atoms, 48 k-points) to 31 s (56 atoms, 24 k-points) on 16 vCPUs (AMD EPYC), summing to 4.8 min.", "UppASD, classical Heisenberg Monte Carlo temperature scan with the model's ground state (2 spins and 6 couplings per cell, supercells of some thousands of spins): 62 s on 16 vCPUs (Intel Xeon).", "Together these used 94 vCPU-minutes."]}}